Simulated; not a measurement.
{"formula": "NaS2", "space_group": "I-42d", "property": "point defect", "of": {"defect": "Se on S's site", "site": ["S", "16e", 0.0325, 0.2531, 0.2968]}, "method": {"name": "r²SCAN supercell at one k-point, searched from several starting structures in PBEsol, corrected for its size, and set against HSE06's band edges", "program": "VASP 6.6.1, with our DFT code for the band edges and the permittivity, and pydefect 0.10.1 for the correction"}, "notes": ["An electron that might trap itself beside it wasn't sought. Only the nearest neighbours are listed, so longer bonds may be left out. HSE06 often makes so wide a gap too narrow, by a few tenths of an eV or, in the widest, by over 2 eV, so levels may lie further from one edge or both than is given, and one just inside the true gap may be missed. The edges' error also passes into the formation energies of charged states, and of those with a shallow or localised carrier.", "The remaining notes are on the crystal's structure and ground state.", "The gap in r²SCAN is typically 20 to 30% too narrow, by our tests."], "caution": "Some of these results are doubtful; see the notes after them.", "structure": {"cell": {"a": 9.622, "c": 11.714}, "sites": [["Na", "8c", 0, 0, 0.1747], ["Na", "8d", 0.2708, 0.25, 0.125], ["S", "16e", 0.0325, 0.2531, 0.2968], ["S", "16e", 0.1171, 0.6468, 0.6483]], "relaxed_in": "r²SCAN", "starting_structure": "a measured one from the Crystallography Open Database"}, "values": {"host_band_gap_eV": 3.09, "stable_charges": [0], "further_charges_may_be_stable": true, "transition_levels": [], "formation_energy_with_fermi_level_at_valence_band_top_eV": {"0": 0.11}, "formation_energy_with_fermi_level_in_mid_gap_eV": 0.11, "growth_for_these_energies": {"favours_the_defect": "most", "chemical_potentials_from_elements_at_0_K_eV": {"Se": -0.02, "S": -0.01}, "in_equilibrium_with": ["solid Na₂SeS₃ (structure by analogy)"]}}, "ground_state": {"method": "r²SCAN", "program": "our DFT code", "energy_above_hull_meV_per_atom": 0, "magnetic_order": "none"}, "notes_on_the_results": {"notes": ["Charges from +2 to −2 were calculated, in a supercell of 48 atoms whose images lie 9.6 Å apart. There, at one mean-value k-point, away from Γ, VASP relaxed 18 defect structures with PBEsol, and then, with r²SCAN, the best at each charge that the defect held. A relaxation stops, often at its first step in the second functional, once it is predicted to gain under 4 meV more in the first or 8 meV in the second, and that gain is counted. One that runs out of steps may have up to 50 meV left. The size correction (after Kumagai and Oba) uses a static permittivity of 8.0 to 8.7 by axis. Of two sites it is on the one that is lowest at a charge of 0, by 0.02 eV in PBEsol. Its other charges were started only there, and on another site its levels may differ.", "Aligned by the mean electrostatic potential, HSE06's valence-band top lies 0.46 eV below r²SCAN's, and its conduction-band bottom 0.33 eV above r²SCAN's, whose gap is 2.31 eV with the supercell's settings. Unless it is said below, a deep level stays put while those edges move, so its depth changes by that edge's shift.", "At a charge of 0, it has 1 S at 2.26 Å, where S had 1 S at 2.08 Å. At a charge of −2, it has 6 Na at 2.73 to 2.96 Å and 1 S at 3.33 Å, where S had 1 S at 2.08 Å and 4 Na at 2.83 to 3.05 Å (of which 1 S is now 3.70 Å away), and lies 0.4 Å off the site, and one S atom has moved 1.4 Å away from the defect's site. At a charge of +1 the defect has the localised hole. 28% of its orbital is on one S, with 40% in all on two more S and 18% on one Se nearby. The first S's 2 bonds to S, of 2.05 to 2.07 Å, change by between −0.07 and +0.01 Å, and its 2 bonds to Na, of 3.07 to 3.18 Å, change by between −0.01 and +0.51 Å. The S moves 0.38 Å relative to those neighbours.", "The following capture's numbers are only for information, and aren't settled, since the energy of one of its two charges isn't. At a charge of −2 the defect can capture a hole from the valence-band top, which frees 2.24 eV. The atoms then move, by 6.7 amu^½ Å in mass-weighted distance, and give 0.77 eV to phonons, so the emission peaks at 1.47 eV. Of that relaxation, 0.19 eV is the correction for the cell's size, mostly for the ions' polarisation beyond it. The motion and its forces are only those within the cell. By the forces that set off that motion, the phonons' mean energy is 17 meV, and so the Huang–Rhys factor is 44. That makes the band 0.27 eV wide at half its height in the cold, and 0.48 eV at 300 K. The two states' parabolas cross 0.70 eV up, which is the classical barrier to capture without light. Any error in HSE06's gap passes into these energies. This capture is at the level (−1/−2), 2.24 eV above the valence-band top and 0.85 eV below the conduction-band bottom. That isn't among the levels above, since the state at a charge of −1 misses being stable by 0.18 eV where it comes nearest. In that state, with one unpaired electron and 85% of the atoms' spin on one Se and one S, it has 5 Na at 2.80 to 3.17 Å and 1 S at 2.92 Å, where S had 1 S at 2.08 Å and 4 Na at 2.83 to 3.05 Å, and one S atom has moved 0.9 Å away from the defect's site.", "At a charge of −2, but for the move of the conduction-band bottom to HSE06's, electrons are bound hardly more deeply than in the perfect crystal, if at all, and may lie on the host. So that charge isn't counted. A hole traps itself beside it by 0.41 eV, and in the perfect crystal by 0.40 eV, so the defect hardly binds it, and the energy and levels at a charge of +1 aren't counted. Whether a charge more negative than 0 is stable isn't known, since that turns on an energy that this method can't give.", "These numbers aren't settled, and are only for information. With the Fermi level at the valence-band top, the formation energy came out at −0.31 eV at a charge of +1, 2.70 eV at −1 and 4.94 eV at −2. A localised carrier's energy is from an orbital of the distorted cell without it, and moves with its band edge from r²SCAN to HSE06. Counted from the valence-band top, the runs put the level (+1/0) at 0.41 eV and the level (0/−2) at 2.42 eV."], "on_the_method": {"known_error": "This sort of defect wasn't checked systematically, but donors' levels deeper than 0.1 eV were 0.4 eV from measured ones on average, and anion vacancies' 0.6 eV; formation energies were 0.5 eV off for Schottky and Frenkel pairs, nearly all in halides, and a like calculation of neutral oxygen vacancies was 0.8 eV off."}}, "run_times": {"this_property": ["Our DFT code, r²SCAN single point (24 atoms, 16 k-points): 11 s on 4 vCPUs (Intel Xeon).", "Our DFT code, HSE06 single point with band energies (24 atoms, 16 k-points, bands at 5 k-points): 3.3 min on 16 vCPUs (Intel Xeon).", "Our DFT code, r²SCAN single point with band energies (24 atoms, 45 k-points, bands at 4 k-points): 13 s on 4 vCPUs (Intel Xeon).", "Our DFT code, r²SCAN DFPT Γ-point phonons, permittivity and Born charges with their ground state (24 atoms, 3×3×3 k-mesh, further k-points of its own for the field's response): 56 s on 16 vCPUs (Intel Xeon).", "pydefect, finite-size charge corrections, 32 runs: 2 to 5 s each on 4 vCPUs (Intel Xeon), summing to 88 s.", "Its runs, timed or not, include those on the perfect crystal, and any on an element, but not those behind its hull of competing phases."]}}